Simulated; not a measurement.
{"formula": "MgNiIn4", "space_group": "Cmcm", "property": "relaxed structure and formation energy", "method": {"name": "r²SCAN", "program": "dft", "known_error": "On alloys and other crystals with few anions or none in our tests, it missed measured formation enthalpies by 0.05 eV per atom and volumes by 1.5% on average. Its competing phases and elements may have used any of our builds. Put on one zero, their energies agreed within 0.13 meV per atom in nine of ten, but about one magnetic run in fifty ended in another state."}, "notes": ["A learned potential took the relaxation's first steps, and DFT finished it. No distortion of lower symmetry was looked for, except any that an order of spins or orbitals brings, so the crystal may be unstable against one.", "The hull is built from a list of measured and predicted phases of these elements, in the same method. Most of those were relaxed by a learned potential and then loosely by DFT, which in a few left the potential's cell as it was.", "In our tests the cohesive energies of 22 transition metals missed by 0.4 eV per atom on average, and a compound carries its elements' errors in proportion.", "The states at the Fermi level are averaged over about 0.1 eV.", "A label such as In1 counts that element's sites, in the structure's order.", "The formation energy is relative to hcp Mg, ferromagnetic fcc Ni and tetragonal In."], "structure": {"cell": {"a": 4.194, "b": 15.53, "c": 7.923}, "sites": [["Mg", "4c", 0, 0.3623, 0.25], ["Ni", "4c", 0, 0.7386, 0.25], ["In", "4a", 0, 0, 0], ["In", "4c", 0, 0.5667, 0.25], ["In", "8f", 0, 0.1869, 0.0519]], "relaxed_in": "r²SCAN", "before_relaxation": {"source": "a guess, made by putting other elements into another crystal's structure, and relaxing or resizing it with learned potentials", "space_group": "Cmcm", "cell": {"a": 4.096, "b": 15.665, "c": 8.058}, "sites": [["Mg", "4c", 0, 0.3617, 0.25], ["Ni", "4c", 0, 0.7386, 0.25], ["In", "4a", 0, 0, 0], ["In", "4c", 0, 0.5668, 0.25], ["In", "8f", 0, 0.1863, 0.0509]]}}, "values": {"formation_energy_eV_per_atom": -0.106, "energy_above_hull_meV_per_atom": 46, "cohesive_energy_eV_per_atom": 2.77, "band_gap_eV": 0.0, "states_at_fermi_level_per_eV_per_atom": 0.34, "unenhanced_sommerfeld_coefficient_mJ_per_K2_per_mol_of_atoms": 0.81, "density_g_per_cm3": 6.98, "volume_Å3_per_atom": 21.5, "magnetic_order": "none", "dimensions_of_bonding": 3, "is_polar": false, "nearest_neighbours_Å": {"Ni–In": 2.66, "Mg–Ni": 2.84, "In–In": 2.93}, "neighbours": {"Mg": "2 Ni at 2.84 Å (95° apart) and 11 In at 3.14 to 3.59 Å", "Ni": "7 In (2 at 2.66, 1 at 2.67 and 4 at 2.74 Å) and 2 Mg at 2.84 Å", "In1": "6 In (2 at 2.93 and 4 at 3.06 Å) and 4 Mg at 3.59 Å", "In2": "1 Ni at 2.67 Å, 8 In (4 at 3.06 and 4 at 3.22 Å) and 1 Mg at 3.17 Å", "In3": "3 Ni (1 at 2.66 and 2 at 2.74 Å), 6 In at 2.93 to 3.22 Å and 3 Mg (1 at 3.14 and 2 at 3.27 Å)"}, "lowest_mixture_of_other_formulas": [{"formula": "Ni3In7", "space_group": "Im-3m", "share_of_atoms": 0.556, "formation_energy_eV_per_atom": -0.183, "structure_is_from": "the Materials Project"}, {"formula": "Mg3In4", "space_group": "Cmmm", "share_of_atoms": 0.278, "formation_energy_eV_per_atom": -0.123, "structure_is_by_analogy": true}, {"formula": "Mg2In5", "space_group": "P4/mbm", "share_of_atoms": 0.167, "formation_energy_eV_per_atom": -0.096, "structure_is_by_analogy": true}], "energy_above_that_mixture_meV_per_atom": 46}, "notes_on_the_results": {"notes": ["Another structure of this formula, one from Alexandria in space group I4/mcm, lies 11 meV per atom below the crystal. That structure has a formation energy of −0.117 eV per atom and 21.1 Å³ per atom, and is listed with 12 atoms in its primitive cell. On its own mesh of k-points, that structure's gap is zero in r²SCAN.", "The relaxed crystal is itself among the listed phases, one built by analogy with a form of SrNiIn₄.", "No lower state came from starting with parallel or opposed spins."]}, "run_times": {"relaxation_and_ground_state": ["The learned potential PET-OMat, first guess at the structure, which DFT may not use (12 atoms): 18 s on 4 vCPUs (AMD EPYC).", "r²SCAN single point, 6 runs (12 atoms): from 6 s (144 k-points, light settings) to 16 s (144 k-points, spin-polarised, light settings) on 4 vCPUs (AMD EPYC), summing to 63 s.", "r²SCAN single point, 4 runs: from 8 s (12 atoms, 400 k-points) to 19 s (24 atoms, 72 k-points, spin-polarised, light settings) on 16 vCPUs (Intel Xeon), summing to 60 s.", "r²SCAN relaxation, 2 runs (12 atoms, 5 steps): 15 s (160 k-points) and 20 s (400 k-points) on 16 vCPUs (Intel Xeon).", "r²SCAN single point with band energies (12 atoms, 192 k-points, bands at 187 k-points): 26 s on 16 vCPUs (Intel Xeon).", "Together these used 38 vCPU-minutes."]}}